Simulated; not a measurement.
{"formula": "LaGaSe2", "space_group": "C2", "property": "relaxed structure and formation energy", "method": {"name": "r²SCAN+rVV10", "program": "dft"}, "notes": ["A learned potential took the relaxation's first steps, and DFT finished it. No distortion of lower symmetry was looked for, except any that an order of spins or orbitals brings, so the crystal may be unstable against one.", "The hull is built from a list of measured and predicted phases of these elements, in the same method. Most of those were relaxed by a learned potential and then loosely by DFT, which in a few left the potential's cell as it was.", "A label such as Se1 counts that element's sites, in the structure's order.", "The formation energy is relative to double hcp La, α-Ga and trigonal Se."], "caution": "Some of these results are doubtful; see the notes after them.", "structure": {"cell": {"a": 5.97, "b": 5.967, "c": 11.393, "beta": 104.06}, "sites": [["La", "4c", 0.171, 0, 0.3271], ["Ga", "4c", 0.24, 0.8062, 0.8854], ["Se", "4c", 0.1967, 0.2488, 0.8896], ["Se", "4c", 0.1996, 0.5015, 0.3934]], "relaxed_in": "r²SCAN+rVV10", "before_relaxation": {"source": "a calculated one from the Alexandria database", "space_group": "C2", "cell": {"a": 6.014, "b": 6.014, "c": 11.469, "beta": 104.05}, "sites": [["La", "4c", 0.1712, 0, 0.3285], ["Ga", "4c", 0.2347, 0.8013, 0.8848], ["Se", "4c", 0.1952, 0.2511, 0.8865], ["Se", "4c", 0.1993, 0.5012, 0.3928]]}}, "values": {"formation_energy_eV_per_atom": -1.591, "energy_above_hull_meV_per_atom": 51, "cohesive_energy_eV_per_atom": 4.76, "band_gap_eV": 0.35, "gap_is_direct": false, "least_direct_gap_eV": 1.4, "density_g_per_cm3": 6.18, "volume_Å3_per_atom": 24.61, "magnetic_order": "none", "dimensions_of_bonding": 3, "is_polar": true, "nearest_neighbours_Å": {"Ga–Se": 2.52, "La–Se": 3.06}, "neighbours": {"La": "7 Se at 3.06 to 3.24 Å and 2 Ga at 3.18 and 3.21 Å", "Ga": "5 Se (3 at 2.52 to 2.74 and 2 at 3.27 to 3.34 Å) and 2 La at 3.18 and 3.21 Å [1 more Se at 3.48 Å]", "Se1": "5 Ga (3 at 2.52 to 2.74 and 2 at 3.27 to 3.34 Å) and 2 La at 3.15 and 3.24 Å", "Se2": "5 La (2 at 3.06, 1 at 3.08 and 2 at 3.09 Å)"}, "shortest_distances_of_other_pairs_Å": {"Ga–Ga": 3.54}, "lowest_mixture_of_other_formulas": [{"formula": "La2Se3", "space_group": "Pnma", "share_of_atoms": 0.625, "formation_energy_eV_per_atom": -2.356, "structure_is_by_analogy": true}, {"formula": "GaSe", "space_group": "R3m", "share_of_atoms": 0.25, "formation_energy_eV_per_atom": -0.676, "structure_is_from": "the Materials Project"}, {"formula": "Ga", "share_of_atoms": 0.125}], "energy_above_that_mixture_meV_per_atom": 51}, "notes_on_the_results": {"notes": ["With a gap as narrow as this crystal's, r²SCAN+rVV10 can put the wrong valley lowest, as it does in Ge.", "Through its 7 Se, La shares faces with 2 La, edges with 6 La and 2 Ga, and corners with 4 La and 6 Ga. Through its 5 Se, Ga shares edges with 2 La and 8 Ga, and corners with 6 La and 4 Ga (Ga–Se–Ga 167 to 169°).", "Another structure of this formula, one from Alexandria in space group Pm, lies 23 meV per atom below the crystal. That structure has a formation energy of −1.614 eV per atom and 24.6 Å³ per atom, and is listed with 4 atoms in its primitive cell. On its own mesh of k-points, that structure's gap is 0.9 eV in r²SCAN+rVV10 (a full calculation, which looks between those k-points, may find it up to 1 eV narrower, or closed).", "No moments survive from a start with parallel spins.", "The band gap is indirect, from a point near k = (0.39, 0.39, −0.58) to Γ. The least direct gap lies at a point near k = (0.42, 0.41, −0.17). Here k is in the reciprocal axes of the conventional cell.", "In r²SCAN+rVV10, a gap as narrow as this crystal's is often half the real one, or less."], "on_the_method": {"known_error": "On compounds with a large volume per atom in our tests, it missed measured formation enthalpies by 0.06 eV per atom and volumes by 1.7% on average. Its competing phases and elements may have used any of our builds. Put on one zero, their energies agreed within 0.13 meV per atom in nine of ten, but about one magnetic run in fifty ended in another state."}}, "run_times": {"relaxation_and_ground_state": ["The learned potential PET-MAD, first guess at the structure, which DFT may not use (8 atoms): 15 s on 4 vCPUs (AMD EPYC).", "r²SCAN+rVV10 single point, 4 runs (8 atoms): from 10 s (75 k-points, light settings) to 61 s (243 k-points) on 4 vCPUs (Intel Xeon), summing to 2.0 min.", "r²SCAN+rVV10 single point (8 atoms, 256 k-points): 27 s on 16 vCPUs (Intel Xeon).", "r²SCAN+rVV10 relaxation (8 atoms, 96 k-points, 7 steps): 9 s on 16 vCPUs (AMD EPYC).", "r²SCAN+rVV10 single point with band energies, 2 runs (8 atoms, 147 k-points): 8 s (bands at 62 k-points) and 12 s (bands at 212 k-points) on 16 vCPUs (AMD EPYC).", "r²SCAN+rVV10 single point with band energies (8 atoms, 147 k-points, bands at 26 k-points): 18 s on 4 vCPUs (AMD EPYC).", "Together these used 25 vCPU-minutes."]}}